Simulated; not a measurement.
{"property": "binding energies and charge levels of a defect pair", "host": "monoclinic HfO₂", "formula": "HfO2", "space_group": "P2_1/c", "defect": "Ti on a site of Hf next to an interstitial N", "symbol": "Ti_Hf–N_i", "method": "The defects' values and the gaps are calculated by DFT, and not measured. The main ones are the hybrid HSE06's, with PBE0's and r²SCAN's beside them where those were obtained. The program is the DFT code, a plane-wave PAW code, at 420 eV, with one mean-value k-point in each supercell. In every functional the cell is held at r²SCAN's lattice, and the host's sites and the distances between them are r²SCAN's. At each charge r²SCAN relaxed many starts in the small cell (sites, bonds made or broken, spins and random moves), and the best of those in the main cell. HSE06 then relaxed the best few at the charges that might be stable, with further starts where a carrier might settle on one atom. PBE0, whose gap is wider, relaxed HSE06's lowest states again. Charged cells have Kumagai and Oba's correction (Phys. Rev. B 89, 195205), by our own code, with the static permittivity. Band edges are the perfect crystal's in the same functional, a hybrid's from a coarse mesh plus r²SCAN's change to a fine one, and they aren't shifted to the measured gap. As a check of the size, r²SCAN's lowest structures were relaxed again in the large cell. There is no spin–orbit coupling, dispersion term or vibrational energy. Each run's spin is collinear and fixed. Open shells with no net spin were tried only on dangling bonds in a covalent crystal, or where some moments had turned over by themselves. Holes on separate anions were mostly tried only with parallel spins, so their net spin is undecided.", "known_error": "Against 60 measured levels of pairs, most of them in Si and none a deep one in an oxide, this method's HSE06 missed by 0.09 eV on average and by at most 0.42, so close levels or spins may be in the wrong order, and 14 of the 60 came out metastable or at or beyond a band's edge. Against 18 measured binding energies HSE06 missed by 0.21 eV on average and by at most 0.74, nearly always binding too strongly. Other functionals' values weren't checked against measurements. Levels in wide-gap oxides and nitrides are probably less sure, since they move with the share of exact exchange. The large cell moved about 95% of r²SCAN's levels and bindings by 0.09 eV or less, though it tends to move a layered host's further. Searching 61 defects again, with three times the random moves, found a lower state in HSE06 for 5 of them, by 0.2 to 0.5 eV, and at 7 of 183 stable charges.", "definitions": "The two parts are nearest neighbours of their kinds of site, and an interstitial lies beside its partner or on an atom beside it. A binding energy is the separate parts' energy less the pair's, so it's positive where they attract. At a fixed charge the parts share it in the cheapest way that their counted states allow, which may leave a hole (h⁺) or an electron (e⁻) to the crystal. At a given Fermi level each has its own stable charge, and electrons come and go at that level. A neutral defect is the lowest of its neutral state and its charged ones with their carriers given to the crystal, at the band's edge or self-trapped. Each charge has the lowest sites, shape and spin that were found for it, so a level may join states on unlike sites. Levels are thermodynamic. Stable charges, structures and unlabelled values are HSE06's. A level at or just beyond an edge is of a localised state, and may lie inside the real gap, above all where HSE06's is too narrow. Another functional's values are for the same charges, from its own valence band, and may lie outside its own gap. They're left out where no such state was obtained in it, or its lowest isn't counted. A state isn't counted if a carrier has over 30% of its weight spread on the far half of the atoms, so shallow, hydrogen-like levels are missing, and such a donor or acceptor shows as charged across the gap. Nor is one in which the host breaks down at an extreme charge, by joining its anions with more holes than the parts bring or by further atoms leaving their sites, though most that have a milder charge's shape do count, as do most pairs with v_O at +2. Such states weren't searched in full. A state's energy is its cell's less the perfect cell's, with its electrons exchanged at the valence band's top and no reservoir for its atoms. Its nearest atoms are in Å from its middle. An atom's moment is the spin in its share of the cell, which can be a neighbour's dangling bond's. A small v is a vacancy.", "notes_with_values_in_HSE06_unless_they_name_another_method": ["Some of these results are doubtful; see the notes after them."], "band_gap_eV": {"HSE06": 5.69, "PBE0": 6.45, "r2SCAN": 4.59}, "binding_energies": {"at_fixed_charge": [{"reaction": "Ti_Hf(+1) + N_i(+3) + h⁺ → Ti_Hf–N_i(+5)", "binding_eV": {"HSE06": 1.33}}, {"reaction": "Ti_Hf(0) + N_i(+3) → Ti_Hf–N_i(+3)", "binding_eV": {"HSE06": 1.1, "PBE0": 1.1, "r2SCAN": 0.81, "r2SCAN_in_the_large_cell": 0.81}}, {"reaction": "Ti_Hf(0) + N_i(+2) → Ti_Hf–N_i(+2)", "binding_eV": {"HSE06": 0.53, "PBE0": 0.54, "r2SCAN": 0.51, "r2SCAN_in_the_large_cell": 0.51}}, {"reaction": "Ti_Hf(0) + N_i(+1) → Ti_Hf–N_i(+1)", "binding_eV": {"HSE06": 0.64, "PBE0": 0.64, "r2SCAN": 0.62, "r2SCAN_in_the_large_cell": 0.61}}, {"reaction": "Ti_Hf(0) + N_i(-1) → Ti_Hf–N_i(-1)", "binding_eV": {"HSE06": 0.39, "PBE0": 0.39, "r2SCAN": 0.36, "r2SCAN_in_the_large_cell": 0.35}}, {"reaction": "Ti_Hf(0) + N_i(-3) → Ti_Hf–N_i(-3)", "binding_eV": {"HSE06": 0.72, "PBE0": 0.72, "r2SCAN": 0.66, "r2SCAN_in_the_large_cell": 0.66}}, {"reaction": "Ti_Hf(-1) + N_i(-3) → Ti_Hf–N_i(-4)", "binding_eV": {"HSE06": -0.24, "r2SCAN": -0.19}}], "by_fermi_level_in_HSE06": [{"fermi_level": "the host's own trapped hole's", "reaction": "Ti_Hf(+1) + N_i(+3) → Ti_Hf–N_i(+5) + e⁻", "binding_eV": {"HSE06": 1.33}}, {"fermi_level": "mid-gap", "reaction": "Ti_Hf(0) + N_i(-1) → Ti_Hf–N_i(-1)", "binding_eV": {"HSE06": 0.39}}, {"fermi_level": "the conduction band's bottom", "reaction": "Ti_Hf(-2) + N_i(-3) → Ti_Hf–N_i(-4) + e⁻", "binding_eV": {"HSE06": -0.61}}], "between_neutral_defects_in_HSE06": {"binding_eV": {"HSE06": 0.35}, "with_their_carriers_in_the_crystal": []}}, "stable_charges_in_HSE06": [5, 3, 2, 1, -1, -3, -4], "charge_transition_levels": [{"transition": "(+5/+3)", "above_valence_band_eV": {"HSE06": 0.32, "PBE0": 0.69, "r2SCAN": -0.42, "r2SCAN_in_the_large_cell": -0.41}, "below_conduction_band_in_HSE06_eV": 5.37}, {"transition": "(+3/+2)", "above_valence_band_eV": {"HSE06": 1.5, "PBE0": 1.88, "r2SCAN": 0.55, "r2SCAN_in_the_large_cell": 0.56}, "below_conduction_band_in_HSE06_eV": 4.19}, {"transition": "(+2/+1)", "above_valence_band_eV": {"HSE06": 1.89, "PBE0": 2.28, "r2SCAN": 1.08, "r2SCAN_in_the_large_cell": 1.09}, "below_conduction_band_in_HSE06_eV": 3.79}, {"transition": "(+1/-1)", "above_valence_band_eV": {"HSE06": 2.66, "PBE0": 3.05, "r2SCAN": 1.87, "r2SCAN_in_the_large_cell": 1.88}, "below_conduction_band_in_HSE06_eV": 3.02}, {"transition": "(-1/-3)", "above_valence_band_eV": {"HSE06": 3.59, "PBE0": 3.98, "r2SCAN": 2.77, "r2SCAN_in_the_large_cell": 2.77}, "below_conduction_band_in_HSE06_eV": 2.09}, {"transition": "(-3/-4)", "above_valence_band_eV": {"HSE06": 4.69, "r2SCAN": 4.18}, "below_conduction_band_in_HSE06_eV": 1.0}], "levels_of_metastable_charges_between": [{"transition": "(+5/+4)", "above_valence_band_eV": {"HSE06": 0.41, "r2SCAN": -0.34}, "below_conduction_band_in_HSE06_eV": 5.28}, {"transition": "(+4/+3)", "above_valence_band_eV": {"HSE06": 0.24, "r2SCAN": -0.51}, "below_conduction_band_in_HSE06_eV": 5.45}, {"transition": "(+1/0)", "above_valence_band_eV": {"HSE06": 2.79, "r2SCAN": 1.95}, "below_conduction_band_in_HSE06_eV": 2.89}, {"transition": "(0/-1)", "above_valence_band_eV": {"HSE06": 2.53, "r2SCAN": 1.79}, "below_conduction_band_in_HSE06_eV": 3.15}, {"transition": "(-1/-2)", "above_valence_band_eV": {"HSE06": 4.1, "r2SCAN": 3.39}, "below_conduction_band_in_HSE06_eV": 1.58}, {"transition": "(-2/-3)", "above_valence_band_eV": {"HSE06": 3.09, "r2SCAN": 2.16}, "below_conduction_band_in_HSE06_eV": 2.6}], "parts_alone": {"Ti_Hf": {"stable_charges_in_HSE06": [1, 0, -1, -2], "charge_transition_levels": [{"transition": "(+1/0)", "above_valence_band_eV": {"HSE06": 0.31, "PBE0": 0.69}, "below_conduction_band_in_HSE06_eV": 5.38}, {"transition": "(0/-1)", "above_valence_band_eV": {"HSE06": 3.74, "PBE0": 4.12, "r2SCAN": 3.33, "r2SCAN_in_the_large_cell": 3.33}, "below_conduction_band_in_HSE06_eV": 1.95}, {"transition": "(-1/-2)", "above_valence_band_eV": {"HSE06": 5.31, "PBE0": 5.71, "r2SCAN": 4.45, "r2SCAN_in_the_large_cell": 4.45}, "below_conduction_band_in_HSE06_eV": 0.38}]}, "N_i": {"stable_charges_in_HSE06": [3, 2, 1, 0, -1, -3], "charge_transition_levels": [{"transition": "(+3/+2)", "above_valence_band_eV": {"HSE06": 0.93, "PBE0": 1.31, "r2SCAN": 0.24, "r2SCAN_in_the_large_cell": 0.25}, "below_conduction_band_in_HSE06_eV": 4.75}, {"transition": "(+2/+1)", "above_valence_band_eV": {"HSE06": 2.0, "PBE0": 2.38, "r2SCAN": 1.19, "r2SCAN_in_the_large_cell": 1.19}, "below_conduction_band_in_HSE06_eV": 3.69}, {"transition": "(+1/0)", "above_valence_band_eV": {"HSE06": 2.51, "PBE0": 2.89, "r2SCAN": 1.64, "r2SCAN_in_the_large_cell": 1.66}, "below_conduction_band_in_HSE06_eV": 3.18}, {"transition": "(0/-1)", "above_valence_band_eV": {"HSE06": 2.57, "PBE0": 2.96, "r2SCAN": 1.85, "r2SCAN_in_the_large_cell": 1.84}, "below_conduction_band_in_HSE06_eV": 3.12}, {"transition": "(-1/-3)", "above_valence_band_eV": {"HSE06": 3.76, "PBE0": 4.15, "r2SCAN": 2.92, "r2SCAN_in_the_large_cell": 2.92}, "below_conduction_band_in_HSE06_eV": 1.93}], "levels_of_metastable_charges_between": [{"transition": "(-1/-2)", "above_valence_band_eV": {"HSE06": 4.48, "r2SCAN": 3.51}, "below_conduction_band_in_HSE06_eV": 1.21}, {"transition": "(-2/-3)", "above_valence_band_eV": {"HSE06": 3.04, "r2SCAN": 2.33}, "below_conduction_band_in_HSE06_eV": 2.65}]}}, "states": [{"method": "HSE06", "charge": 5, "stable_for_fermi_levels_eV": [0.0, 0.32], "net_spin_μB": 0, "structure": "One N lies between the sites, with 3 O at 1.22 to 1.25 Å and 2 Hf at 2.75 to 2.77 Å. One Ti lies between the sites, with 6 O at 1.84 to 2.59 Å. A 7-fold site of Hf is empty, 1.45 Å from the N and 1.62 Å from the Ti. Those two atoms are 3.01 Å apart.", "energy_eV": {"HSE06": 12838.29}, "of_which_Kumagai_Oba_correction_eV": 1.789, "nearest_atoms": ["N 0.59 0.15 -1.35", "Ti -0.77 -0.24 1.31", "O 0.79 -1.04 -1.20", "O -0.42 0.64 -1.88", "O 1.50 0.96 -1.07", "O -1.64 -0.92 -0.17", "O -0.99 1.50 0.74", "O 0.76 -1.33 1.47", "O -1.82 -1.65 2.23", "O -1.29 0.59 3.10", "O 1.32 1.21 1.77", "Hf 3.11 -0.35 -2.31", "Hf 0.67 2.52 -2.77", "O 2.19 1.17 -3.52"], "next_state_found": {"method": "HSE06", "higher_by_eV": {"HSE06": 0.22}, "net_spin_μB": 0, "structure": "One Ti lies 0.54 Å from a 7-fold site of Hf, with 6 O at 1.80 to 2.47 Å and 1 N at 2.61 Å. One N lies between the sites, with 4 O at 1.34 to 1.36 Å, 2 Hf at 2.42 to 2.69 Å and 1 Ti at 2.61 Å. Those two atoms are 2.61 Å apart. Of the host's other atoms, these have drawn apart: Hf–O from 2.04 to 2.74 Å."}}, {"method": "HSE06", "charge": 4, "stable_for_fermi_levels_eV": null, "net_spin_μB": 1, "structure": "One N lies between the sites, with 3 O at 1.31 to 1.33 Å, 1 Ti at 2.74 Å and 2 Hf at 2.74 to 2.80 Å. One Ti lies between the sites, with 6 O at 1.83 to 2.46 Å and 1 N at 2.74 Å. A 7-fold site of Hf is empty, 1.23 Å from the N and 1.55 Å from the Ti. Those two atoms are 2.74 Å apart. Its largest moments, in μB, are 0.46 on N, 0.17 on O, 0.16 on O and 0.12 on O.", "energy_eV": {"HSE06": 12838.696}, "of_which_Kumagai_Oba_correction_eV": 1.066}, {"method": "HSE06", "charge": 3, "stable_for_fermi_levels_eV": [0.32, 1.5], "net_spin_μB": 0, "structure": "One N lies 0.97 Å from a 7-fold site of Hf, with 3 O at 1.38 to 1.41 Å, 1 Ti at 2.29 Å and 2 Hf at 2.83 to 2.87 Å. One Ti lies between the sites, with 6 O at 1.82 to 2.35 Å and 1 N at 2.29 Å. Those two atoms are 2.29 Å apart.", "energy_eV": {"HSE06": 12838.931}, "of_which_Kumagai_Oba_correction_eV": 0.535, "nearest_atoms": ["N 0.57 0.13 -0.98", "Ti -0.57 -0.13 0.98", "O -0.28 0.56 -1.99", "O 1.62 1.06 -1.10", "O 1.15 -1.10 -1.36", "O -1.58 -0.90 -0.33", "O -1.00 1.61 0.64", "O 0.86 -1.35 1.38", "O -1.72 -1.57 2.05", "O -1.25 0.65 3.02", "O 1.27 1.17 1.64", "Hf 3.00 -0.31 -2.37", "Hf 0.69 2.37 -2.78"], "next_state_found": {"method": "HSE06", "higher_by_eV": {"HSE06": 0.22}, "net_spin_μB": 0, "structure": "One N lies between the sites, with 2 O at 1.24 to 1.25 Å, 2 Hf at 2.54 to 2.94 Å and 1 Ti at 2.65 Å. One Ti lies 0.48 Å from a 7-fold site of Hf, with 7 O at 1.83 to 2.28 Å and 1 N at 2.65 Å. Those two atoms are 2.65 Å apart."}}, {"method": "HSE06", "charge": 2, "stable_for_fermi_levels_eV": [1.5, 1.89], "net_spin_μB": 1, "structure": "One Ti lies 0.37 Å from a 7-fold site of Hf, with 7 O at 1.88 to 2.22 Å and 1 N at 2.58 Å. One N lies between the sites, with 2 O at 1.34 to 1.35 Å, 3 Hf at 2.44 to 2.93 Å and 1 Ti at 2.58 Å. Those two atoms are 2.58 Å apart. Its largest moments, in μB, are 0.67 on N, 0.14 on O and 0.12 on O.", "energy_eV": {"HSE06": 12840.432}, "of_which_Kumagai_Oba_correction_eV": 0.234, "nearest_atoms": ["Ti 1.17 0.00 -0.55", "N -1.17 0.00 0.55", "O -0.82 -0.87 -0.41", "O -0.52 1.16 0.32", "O 2.45 1.11 -1.37", "O 1.88 -1.44 -1.60", "O 0.16 0.65 -2.15", "O 1.51 -1.36 0.91", "O 1.87 1.09 1.12", "Hf -2.46 -0.39 2.58", "O -3.23 1.14 1.24", "O -1.40 -2.06 1.99", "O -0.79 0.75 2.96", "O -2.70 1.16 -1.39", "Hf -2.14 -2.69 0.09", "O -3.64 -1.44 0.99", "Hf -2.20 2.68 0.01"], "next_state_found": {"method": "HSE06", "higher_by_eV": {"HSE06": 0.29}, "net_spin_μB": 1, "structure": "One N lies between the sites, with 2 O at 1.34 to 1.35 Å and 3 Hf at 2.40 to 2.92 Å. One Ti lies on a 7-fold site of Hf, with 7 O at 1.86 to 2.28 Å. Those two atoms are 2.96 Å apart. Its largest moments, in μB, are 0.66 on N, 0.13 on O and 0.12 on O."}}, {"method": "HSE06", "charge": 1, "stable_for_fermi_levels_eV": [1.89, 2.66], "net_spin_μB": 0, "structure": "One Ti lies on a 7-fold site of Hf, with 1 N at 1.97 Å and 7 O at 2.03 to 2.16 Å. One N lies between the sites, with 2 O at 1.41 to 1.43 Å, 1 Ti at 1.97 Å and 2 Hf at 2.67 to 2.94 Å. Those two atoms are 1.98 Å apart.", "energy_eV": {"HSE06": 12842.324}, "of_which_Kumagai_Oba_correction_eV": 0.017, "nearest_atoms": ["Ti 0.83 -0.04 -0.53", "N -0.83 0.04 0.53", "O -0.66 1.37 0.10", "O -1.06 -0.80 -0.60", "O 2.23 1.12 -1.43", "O 1.37 -1.43 0.85", "O 1.71 -1.48 -1.67", "O -0.02 0.63 -2.34", "O 1.70 1.07 1.10", "O -0.97 0.82 2.92", "O -1.54 -2.01 1.88", "Hf -2.59 -0.36 2.50", "O -3.34 1.12 1.13", "Hf 0.25 2.24 2.15"], "next_state_found": {"method": "HSE06", "higher_by_eV": {"HSE06": 0.38}, "net_spin_μB": 0, "structure": "One N lies between the sites, with 2 O at 1.42 to 1.49 Å and 3 Hf at 2.15 to 2.94 Å. One Ti lies on a 7-fold site of Hf, with 7 O at 1.88 to 2.25 Å. Those two atoms are 3.09 Å apart."}}, {"method": "HSE06", "charge": 0, "stable_for_fermi_levels_eV": null, "net_spin_μB": 1, "structure": "One O lies between the sites, with 1 N at 1.31 Å, 1 Ti at 1.94 Å, 6 O at 2.35 to 2.78 Å and 3 Hf at 2.54 to 2.92 Å. One Ti lies on a 7-fold site of Hf, with 7 O at 1.94 to 2.54 Å and 1 N at 2.03 Å. One N lies on a 3-fold site of O, with 1 O at 1.31 Å, 1 Ti at 2.03 Å and 2 Hf at 2.24 to 2.45 Å. Its largest moments, in μB, are 0.55 on N and 0.35 on O.", "energy_eV": {"HSE06": 12845.117}, "of_which_Kumagai_Oba_correction_eV": 0}, {"method": "HSE06", "charge": -1, "stable_for_fermi_levels_eV": [2.66, 3.59], "net_spin_μB": 0, "structure": "One O lies between the sites, with 1 N at 1.43 Å, 1 Ti at 1.92 Å, 2 Hf at 2.17 to 2.74 Å and 5 O at 2.34 to 2.68 Å. One Ti lies on a 7-fold site of Hf, with 7 O at 1.92 to 2.51 Å and 1 N at 1.96 Å. One N lies on a 3-fold site of O, with 1 O at 1.43 Å, 1 Ti at 1.96 Å and 2 Hf at 2.18 to 2.21 Å.", "energy_eV": {"HSE06": 12847.652}, "of_which_Kumagai_Oba_correction_eV": 0.158, "nearest_atoms": ["O -0.41 -0.21 0.80", "Ti 0.70 -0.69 -0.70", "N -0.28 0.90 -0.10", "O -0.83 -1.81 -1.03", "O 0.08 -0.05 -2.56", "O 1.47 -2.08 0.74", "Hf 0.36 1.48 1.94", "O 2.33 0.44 -1.59", "Hf -2.16 2.00 -0.23", "O 1.88 -2.19 -1.84", "O -0.99 0.28 3.01", "O 2.05 0.48 1.07", "O -1.35 2.63 1.63", "O -1.35 -2.56 1.70", "Hf -2.46 -1.00 2.43", "O -0.93 3.46 -0.93", "O -3.19 0.44 1.01", "O -2.76 0.49 -1.61", "O 1.45 3.10 0.79"], "next_state_found": {"method": "HSE06", "higher_by_eV": {"HSE06": 0.09}, "net_spin_μB": 0, "structure": "One Ti lies on a 7-fold site of Hf, with 1 N at 1.89 Å and 7 O at 1.98 to 2.39 Å. One N lies 0.62 Å from a 3-fold site of O, with 1 O at 1.44 Å, 1 Ti at 1.89 Å and 2 Hf at 2.21 to 2.22 Å. Those two atoms are 1.89 Å apart."}}, {"method": "HSE06", "charge": -2, "stable_for_fermi_levels_eV": null, "net_spin_μB": 1, "structure": "One O lies between the sites, with 1 N at 1.44 Å, 4 Hf at 2.09 to 2.85 Å and 6 O at 2.32 to 2.66 Å. One Ti lies on a 7-fold site of Hf, with 1 N at 2.02 Å and 6 O at 2.07 to 2.30 Å. One N lies on a 3-fold site of O, with 1 O at 1.44 Å, 1 Ti at 2.02 Å and 2 Hf at 2.10 to 2.20 Å. Its largest moments, in μB, are 0.88 on Ti.", "energy_eV": {"HSE06": 12851.755}, "of_which_Kumagai_Oba_correction_eV": 0.489}, {"method": "HSE06", "charge": -3, "stable_for_fermi_levels_eV": [3.59, 4.69], "net_spin_μB": 0, "structure": "One O lies between the sites, with 3 Hf at 2.05 to 2.24 Å, 4 O at 2.39 to 2.62 Å and 1 N at 2.47 Å. One N lies between the sites, with 1 Ti at 1.82 Å, 3 Hf at 2.15 to 2.36 Å and 6 O at 2.38 to 2.68 Å. One Ti lies 0.37 Å from a 7-fold site of Hf, with 1 N at 1.82 Å and 6 O at 1.85 to 2.64 Å. A 3-fold site of O is empty, 1.37 Å from the O, 1.15 Å from the N and 2.01 Å from the Ti.", "energy_eV": {"HSE06": 12854.841}, "of_which_Kumagai_Oba_correction_eV": 0.914, "nearest_atoms": ["O -0.26 -0.47 1.58", "N 0.50 0.78 -0.41", "Ti -0.38 -0.33 -1.54", "Hf 1.53 -0.88 0.68", "O 0.76 0.49 -2.76", "Hf -0.90 1.45 1.08", "O 0.95 -1.68 -1.18", "O -2.09 0.42 -0.59", "Hf -1.33 -0.59 3.54", "O -1.70 0.48 -3.20", "Hf 2.06 1.79 -1.87", "O -0.43 1.22 3.26", "O -1.28 -2.10 -3.00", "O 0.81 -2.75 1.29", "O 3.06 0.47 -0.55", "O -2.65 0.46 2.03", "O -2.16 -2.13 2.29", "O -1.72 -2.23 -0.31", "O 0.69 2.70 1.46", "O 0.31 -1.73 3.97", "O 1.11 3.47 -1.24", "O 2.48 0.47 2.07"], "next_state_found": {"method": "HSE06", "higher_by_eV": {"HSE06": 0.25}, "net_spin_μB": 0, "structure": "One O lies between the sites, with 3 Hf at 2.07 to 2.25 Å, 1 N at 2.40 Å and 4 O at 2.40 to 2.60 Å. One N lies between the sites, with 1 Ti at 1.80 Å, 3 Hf at 2.14 to 2.25 Å and 7 O at 2.40 to 2.76 Å. One Ti lies 0.92 Å from a 7-fold site of Hf, with 1 N at 1.80 Å and 5 O at 1.85 to 2.70 Å. A 3-fold site of O is empty, 1.38 Å from the O, 1.08 Å from the N and 2.82 Å from the Ti."}}, {"method": "HSE06", "charge": -4, "stable_for_fermi_levels_eV": [4.69, 5.69], "net_spin_μB": 1, "structure": "One O lies between the sites, with 3 Hf at 2.05 to 2.20 Å, 4 O at 2.39 to 2.57 Å and 1 N at 2.49 Å. One N lies between the sites, with 3 Hf at 2.08 to 2.17 Å, 1 Ti at 2.14 Å and 4 O at 2.41 to 2.68 Å. One Ti lies on a 7-fold site of Hf, with 6 O at 1.97 to 2.38 Å and 1 N at 2.14 Å. A 3-fold site of O is empty, 1.40 Å from the O, 1.15 Å from the N and 2.16 Å from the Ti. Of the host's other atoms, these have drawn together: Hf–Hf from 3.91 to 3.25 Å. Its largest moments, in μB, are 0.88 on Ti.", "energy_eV": {"HSE06": 12859.53}, "of_which_Kumagai_Oba_correction_eV": 1.555, "nearest_atoms": ["O -0.27 -0.44 1.59", "N 0.59 0.86 -0.36", "Ti -0.51 -0.50 -1.60", "Hf 1.51 -0.75 0.62", "Hf -0.82 1.49 1.04", "O 0.73 0.52 -2.74", "O 1.05 -1.68 -1.19", "O -2.11 0.48 -0.59", "Hf 1.97 1.75 -1.77", "O -1.23 -2.04 -2.99", "Hf -1.29 -0.53 3.53", "O -1.74 0.54 -3.24", "O -1.66 -2.16 -0.33", "O -0.38 1.27 3.26", "O 0.85 -2.67 1.31", "O 3.12 0.51 -0.53", "O -2.62 0.51 2.04", "O -2.12 -2.09 2.29", "O 0.72 2.80 1.49", "O 0.35 -1.67 3.97", "O 1.15 3.53 -1.21", "O 2.52 0.52 2.08"]}, {"method": "HSE06", "charge": -5, "stable_for_fermi_levels_eV": null, "net_spin_μB": 0, "structure": "One Ti lies 0.56 Å from a 7-fold site of Hf, with 1 N at 1.88 Å, 5 O at 1.98 to 2.47 Å and 1 Hf at 2.77 Å. One N lies between the sites, with 1 Ti at 1.88 Å, 3 Hf at 2.07 to 2.31 Å and 4 O at 2.31 to 2.58 Å. Those two atoms are 1.88 Å apart. Of the host's other atoms, these have drawn together: Hf–O from 3.57 to 2.65 Å.", "energy_eV": {"HSE06": 12867.109}, "of_which_Kumagai_Oba_correction_eV": 2.39}], "search": {"charges_tried": [-5, -4, -3, -2, -1, 0, 1, 2, 3, 4, 5, 6, 7], "r2SCAN_relaxations_in_the_small_cell": 804, "r2SCAN_relaxations_in_the_main_cell": 94, "HSE06_relaxations": 57}, "host_crystal": {"lattice": "relaxed in r²SCAN", "primitive_cell_Å": ["5.1140 0.0000 -0.0063", "0.0000 5.1815 0.0000", "-0.8642 0.0000 5.2243"], "atoms_Å": ["Hf 0.8923 0.2168 1.5230", "Hf 3.3574 4.9648 3.6950", "Hf 3.7896 2.8075 1.0828", "Hf 0.4602 2.3740 4.1351", "O -0.1845 3.8465 2.7241", "O 4.4343 1.3350 2.4938", "O 4.0022 1.2557 5.1060", "O 0.2476 3.9258 0.1120", "O 1.6318 0.8613 3.4243", "O 2.6180 4.3202 1.7937", "O 2.1859 3.4521 4.4058", "O 2.0639 1.7294 0.8121"], "static_permittivity_in_r2SCAN_xx_yy_zz": [19.8, 18.3, 15.0], "supercells": {"small": {"atoms": 96, "nearest_image_Å": 10.6}, "main": {"atoms": 144, "nearest_image_Å": 12.4, "matrix": [[-1, 2, -1], [1, 2, 1], [2, -1, -1]], "k_point": [0.23, -0.23, -0.208]}, "large": {"atoms": 288, "nearest_image_Å": 15.9}}}, "notes_on_the_results": {"notes_with_values_in_HSE06_unless_they_name_another_method": ["Ti_Hf–N_i(+5) fits a point charge poorly, so its correction may be off by 0.2 eV, by a rough estimate.", "Ti_Hf–N_i(-3) is metastable: in r²SCAN the same atoms are 0.52 eV lower as another defect, which isn't counted and wasn't itself searched. There: One O lies between the sites, with 3 Hf at 2.07 to 2.30 Å, 4 O at 2.37 to 2.56 Å and 1 Ti at 2.58 Å. One O lies between the sites, with 3 Hf at 2.04 to 2.26 Å and 5 O at 2.41 to 2.60 Å. One N lies on a 4-fold site of O, with 1 Ti at 1.86 Å, 3 Hf at 2.17 to 2.25 Å and 5 O at 2.58 to 2.80 Å. One Ti lies on a 7-fold site of Hf, with 1 N at 1.86 Å and 6 O at 1.93 to 2.58 Å. A 3-fold site of O is empty, 1.18 Å from the O, 1.33 Å from the O and 4.12 Å from the N.", "Ti_Hf–N_i(-4) wasn't searched in full, and its shape wasn't carried to further charges.", "In r²SCAN, at some Fermi levels, the atoms of Ti_Hf–N_i are lower as another defect of charge -3, which isn't counted. There: One O lies between the sites, with 3 Hf at 2.07 to 2.30 Å, 4 O at 2.37 to 2.56 Å and 1 Ti at 2.58 Å. One O lies between the sites, with 3 Hf at 2.04 to 2.26 Å and 5 O at 2.41 to 2.60 Å. One N lies on a 4-fold site of O, with 1 Ti at 1.86 Å, 3 Hf at 2.17 to 2.25 Å and 5 O at 2.58 to 2.80 Å. One Ti lies on a 7-fold site of Hf, with 1 N at 1.86 Å and 6 O at 1.93 to 2.58 Å. A 3-fold site of O is empty, 1.18 Å from the O, 1.33 Å from the O and 4.12 Å from the N.", "The search of Ti_Hf–N_i(-4) was cut short, or few of its relaxations ended as this defect, so a lower state may be missing.", "N_i(-3) is metastable: in r²SCAN the same atoms are 0.70 eV lower as another defect, which isn't counted and wasn't itself searched. There: One O lies between the sites, with 3 Hf at 2.05 to 2.20 Å and 5 O at 2.36 to 2.62 Å. One N lies on a 4-fold site of O, with 4 Hf at 2.08 to 2.23 Å and 2 O at 2.63 to 2.70 Å. Those two atoms are 3.03 Å apart. Of the host's other atoms, these have drawn together: O–Hf from 3.73 to 2.62 Å.", "N_i(-3) has more of the host's atoms off their sites than at -1, so its further carriers may be held by the rearranged host as much as by the defect.", "In r²SCAN, at some Fermi levels, the atoms of N_i are lower as another defect of charge -3, which isn't counted. There: One O lies between the sites, with 3 Hf at 2.05 to 2.20 Å and 5 O at 2.36 to 2.62 Å. One N lies on a 4-fold site of O, with 4 Hf at 2.08 to 2.23 Å and 2 O at 2.63 to 2.70 Å. Those two atoms are 3.03 Å apart. Of the host's other atoms, these have drawn together: O–Hf from 3.73 to 2.62 Å.", "In HSE06 the host traps a hole by itself, 0.10 eV from the band's edge, so a further one that a defect holds no more than 0.05 eV deeper isn't counted."]}, "run_times": ["search of many r²SCAN relaxations, four at a time, in the small cell, 17 runs (96 to 97 atoms): 1,118 to 4,817 s each on 16 vCPUs (AMD EPYC, Intel Xeon).", "r²SCAN relaxation, in the main cell, 95 runs: 79 to 510 s each on 8 vCPUs (AMD EPYC, Intel Xeon).", "HSE06 band edges, in the primitive cell (12 atoms): 17 s on 32 vCPUs (AMD EPYC).", "r²SCAN band edges, in the primitive cell, 2 runs (12 atoms): 8 to 42 s each on 32 vCPUs (AMD EPYC).", "HSE06 relaxation, in the main cell, 58 runs: 7 to 48 s each on one H100.", "r²SCAN relaxation, in the large cell: 94 s on 32 vCPUs (AMD EPYC).", "r²SCAN relaxation, in the large cell, 6 runs: 7 to 14 s each on one H100.", "PBE0 relaxation, in the main cell, 7 runs: 6 to 14 s each on one H100.", "PBE0 band edges, in the primitive cell (12 atoms): 15 s on 32 vCPUs (AMD EPYC)."]}